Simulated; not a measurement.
{"formula": "Na2ZrGe2O7", "space_group": "P-1", "property": "surface energy and band edges", "of": {"face": "(0 1 1)", "terminations": ["half a plane of O, with Na at 0.19 Å beneath it as cut", "half a plane of O, with Na at 0.64 Å beneath it as cut"]}, "method": {"name": "r²SCAN on a slab", "program": "dft"}, "notes": ["The cut leaves half of one plane on each side, and a face that ends in a whole plane can have very different values.", "The cut breaks 18.1 Na–O (2.32 to 3.17 Å) and 3.8 Ge–O (1.81 Å) bonds per nm², for the two new faces together.", "The slab's two sides differ, so its energy and stress are their means, and any pair of numbers is in the order of the terminations.", "The slab is bare and stoichiometric. A learned potential (PET-OMat) chose its cut.", "The remaining notes are on the crystal's structure and ground state.", "The gap in r²SCAN is typically 20 to 30% too narrow, by our tests."], "caution": "Some of these results are doubtful; see the notes after them.", "structure": {"cell": {"a": 5.641, "b": 6.65, "c": 9.157, "alpha": 70.23, "beta": 89.02, "gamma": 87.21}, "sites": [["Na", "2i", 0.2255, 0.4085, 0.1192], ["Na", "2i", 0.2699, 0.1571, 0.5055], ["Zr", "2i", 0.2678, 0.8014, 0.2771], ["Ge", "2i", 0.1977, 0.5529, 0.6644], ["Ge", "2i", 0.2755, 0.8536, 0.8561], ["O", "2i", 0.0471, 0.0202, 0.7532], ["O", "2i", 0.1021, 0.504, 0.3409], ["O", "2i", 0.2149, 0.5928, 0.8493], ["O", "2i", 0.2517, 0.7906, 0.5142], ["O", "2i", 0.2793, 0.7969, 0.0545], ["O", "2i", 0.4026, 0.3504, 0.6693], ["O", "2i", 0.4461, 0.0905, 0.2301]], "relaxed_in": "r²SCAN", "starting_structure": "a calculated one from the Materials Project", "slab": {"atoms": 144, "thickness_A": 18.4, "surface_cell": {"a": 9.32, "b": 11.28, "gamma": 91.0}}}, "values": {"mean_surface_energy_J_per_m2": null, "ionisation_energy_eV": null, "electron_affinity_eV": null}, "ground_state": {"method": "r²SCAN", "program": "dft", "energy_above_hull_meV_per_atom": 0, "magnetic_order": "none"}, "notes_on_the_results": {"notes": ["As cut, the slab has an electric field inside, from a polar cut or from charge that passes between its sides, and it wasn't relaxed. Another termination of this face needn't have one. Such a field tilts a slab's levels, and makes its energy depend on its thickness. So its figures are unreliable, and none is given as a value."], "on_the_method": {"known_error": "None applies, since it gives no value."}}, "run_times": {"this_property": ["The learned potential PET-OMat, first guess at the structure, which DFT may not use (24 atoms): 9 s on 4 vCPUs (AMD EPYC).", "The learned potential PET-OMat, screening and relaxations of candidate slabs, 3 runs (at most 128 atoms): from 2.4 min (1 face) to 21 min (16 faces) on 16 vCPUs, summing to 31 min.", "r²SCAN relaxation in a fixed cell, 2 runs (72 atoms, 4 k-points, cell with vacuum, 6 steps): 49 to 53 s each on 4 vCPUs (AMD EPYC 9R45).", "r²SCAN relaxation in a fixed cell, 6 runs (cell with vacuum): from 32 s (48 atoms, 6 k-points, 8 steps) to 92 s (72 atoms, 6 k-points, 9 steps) on 16 vCPUs (Intel Xeon), summing to 5.9 min.", "r²SCAN single point, 4 runs: from 15 s (24 atoms, 48 k-points) to 64 s (72 atoms, 9 k-points, cell with vacuum) on 4 vCPUs, summing to 2.7 min.", "r²SCAN single point, 19 runs: from 6 s (48 atoms, 6 k-points, cell with vacuum) to 17 min (144 atoms, 30 k-points, cell with vacuum) on 16 vCPUs, summing to 44 min.", "r²SCAN single point with band energies, 4 runs (cell with vacuum): from 63 s (72 atoms, 12 k-points, bands at 22 k-points) to 3.4 min (120 atoms, 9 k-points, bands at 17 k-points) on 16 vCPUs, summing to 7.1 min.", "r²SCAN single point with band energies, 2 runs (24 atoms, bands at 1 k-point): 22 s (18 k-points) and 23 s (24 k-points) on 4 vCPUs (Intel Xeon).", "HSE06 single point, 5 runs: from 21 s (24 atoms, 18 k-points) to 3.0 min (48 atoms, 6 k-points, cell with vacuum) on 16 vCPUs, summing to 7.3 min.", "Together these used 26 vCPU-hours.", "These runs were for 7 cuts of its faces together."]}}